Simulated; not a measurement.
{"formula": "Ag5(AsO4)F2", "space_group": "Amm2", "property": "orbital make-up of the electronic states", "method": {"name": "r²SCAN, with Löwdin's projections of the states", "program": "our DFT code", "known_error": "In our tests on 61 crystals, our DFT code and VASP agreed within 0.05 eV on a centre and 1 point on a share nine times in ten, but another choice of orbitals often changes a share by 10 to 60% of itself, and typically moves a centre by 0.1 eV, or by 0.3 for an early metal's d and 0.7 for a metal's p."}, "notes": ["Our DFT code projects the states on free atoms' orbitals, made orthogonal by Löwdin's method, and our own script averages over energy, so counts and shares are approximate.", "A shell's centre is the mean energy of the middle 80% of its filled states, over all its element's atoms, and its marks are the means around their 10% and 90% points. Its count includes its share of the bonds, so a formally empty shell has one too.", "What a shell has below the lowest energy that is counted, as in the 2s bands of N, O and F, is left out, so its count can be short.", "Energies are from the valence-band top, and states are counted down to −12 eV, or −17 for As 4s. A shell may have gaps between its marks, so its centre is a mean and needn't be a level. Weight in a distant band can pull a mark far out, and the centre too.", "The shares of the highest filled and the lowest empty state are means over any states that are degenerate with them. Those within 0.3 eV can differ, since a flatter band nearby can outweigh that state.", "The remaining notes are on the crystal's structure and ground state.", "r²SCAN puts Cu's and Ag's filled d levels too high, so such a compound's gap is typically 0.8 to 1.5 eV too narrow, and can close."], "caution": "Some of these results are doubtful; see the notes after them.", "values": {"filled_shells": {"Ag 4d": {"electrons_per_atom": 9.9, "centre_eV": -1.97, "lower_mark_eV": -3.9, "upper_mark_eV": -0.9}, "As 4s": {"electrons_per_atom": 0.5, "centre_eV": -9.71, "lower_mark_eV": -9.8, "upper_mark_eV": -7.4}, "As 4p": {"electrons_per_atom": 1.2, "centre_eV": -6.02, "lower_mark_eV": -6.7, "upper_mark_eV": -2.5}, "O 2p": {"electrons_per_atom": 5.0, "centre_eV": -3.95, "lower_mark_eV": -7.0, "upper_mark_eV": -0.9}, "F 2p": {"electrons_per_atom": 5.7, "centre_eV": -3.96, "lower_mark_eV": -5.0, "upper_mark_eV": -1.1}}, "shares_within_0.3_eV_of_the_valence_band_top_percent": {"Ag 4d": 58, "O 2p": 28, "F 2p": 9, "the rest": 4}, "shares_within_0.3_eV_of_the_conduction_band_bottom_percent": {"Ag 4d": 14, "O 2p": 6, "As 4s": 3, "F 2p": 3, "the rest": 74}, "shares_of_the_highest_filled_state_percent": {"Ag 4d": 57, "O 2p": 31, "F 2p": 8, "the rest": 4}, "shares_of_the_lowest_empty_state_percent": {"Ag 4d": 15, "As 4s": 4, "F 2p": 2, "O 2p": 2, "the rest": 77}}, "structure": {"cell": {"a": 6.999, "b": 8.876, "c": 5.589}, "sites": [["Ag", "2a", 0, 0, 0], ["Ag", "8f", 0.2524, 0.1676, 0.3994], ["As", "2b", 0.5, 0, 0.8868], ["O", "4c", 0.3073, 0, 0.0715], ["O", "4e", 0.5, 0.1576, 0.7152], ["F", "4d", 0, 0.1876, 0.6691]], "relaxed_in": "r²SCAN", "starting_structure": "a calculated one from the Alexandria database"}, "ground_state": {"method": "r²SCAN", "program": "our DFT code", "energy_above_hull_meV_per_atom": 24, "magnetic_order": "none"}, "notes_on_the_results": {"notes": ["The rest of the states lies in shells that aren't named, such as most elements' outer s, or in no orbital, as between the atoms. At the conduction-band bottom it is so large that the named shells are a poor description. Most metals' empty p shells aren't projected on, so their neighbours' counts and shares take in part of that weight."]}, "run_times": {"this_property": ["Our DFT code, r²SCAN single point with density of states (12 atoms, 320 k-points, 1,152-point k-mesh for the density of states): 50 s on 16 vCPUs (AMD EPYC)."]}}